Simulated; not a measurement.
{"formula": "BaMn2P2", "space_group": "I4/mmm", "property": "relaxed structure and ground state", "method": {"name": "r²SCAN+rVV10", "program": "dft", "in_general": "The crystal is relaxed with density functional theory in a plane-wave PAW code, using r²SCAN+rVV10, with spin. That is r²SCAN, a meta-GGA functional, with the nonlocal rVV10 term for dispersion forces. DFT starts from a learned potential's guess (PET-MAD or PET-OMat) where that lies near the starting structure, and from the starting structure too where the guess goes far. A few collinear magnetic orders are tried wherever a moment survives, and the relaxation keeps the starting symmetry unless such an order lowers it. All this is at 0 K, for perfectly ordered crystals, without zero-point energy, spin–orbit coupling or a Hubbard U."}, "structure": {"cell": {"a": 4.015, "c": 12.978}, "sites": [["Ba", "2a", 0, 0, 0], ["Mn", "4d", 0, 0.5, 0.25], ["P", "4e", 0, 0, 0.3551]], "relaxed_in": "r²SCAN+rVV10", "starting_structure": "a measured one from the Crystallography Open Database", "before_relaxation": {"space_group": "I4/mmm", "cell": {"a": 4.037, "c": 13.061}, "sites": [["Ba", "2a", 0, 0, 0], ["Mn", "4d", 0, 0.5, 0.25], ["P", "4e", 0, 0, 0.357]]}}, "values": {"volume_Å3_per_atom": 20.92, "density_g_per_cm3": 4.91, "formation_energy_eV_per_atom": -1.059, "cohesive_energy_eV_per_atom": 4.31, "band_gap_eV": 0.4, "least_direct_gap_eV": 0.54, "magnetic_order": "antiferromagnetic", "net_spin_moment_μB_per_formula_unit": 0.0, "largest_atomic_spin_moment_μB": 3.67}, "measured": ["The calculation began from the structure of COD 7221162 (Zeitschrift fuer Naturforschung, Teil B. Anorganische Chemie, Organische Chemie (33,1978-41,1986) 35 141 1980)."], "notes_on_the_results": {"notes": ["Relaxed BaMn₂P₂: space group I4/mmm, 5 atoms in the primitive cell, 20.92 Å³ per atom, 4.91 g/cm³", "Neighbours: Ba has 8 P at 3.41 Å [BaP₈ cube]. Mn has 4 P at 2.43 Å and 4 Mn at 2.84 Å [MnP₄ tetrahedron]. P has 4 Mn at 2.43 Å and 4 Ba at 3.41 Å. The shortest Ba–Mn distance is 3.82 Å.", "Formation energy: −1.059 eV per atom, from bcc Ba (space group Im-3m), antiferromagnetic δ-Mn (space group Im-3m, lower in r²SCAN+rVV10 than its usual form) and black P (space group Cmce; measured enthalpies usually start from red P or else from white P, which lies higher).", "Magnetism: antiferromagnetic, with no net moment. Spins are opposed in all of the Mn–Mn pairs at 2.84 Å and in none at 4.02 Å. The spins form alternating (101) layers, 1.9 Å apart. The moments within atomic spheres, whose radii are about 0.4 of each atom's shortest bond and so grow with it, are Mn ±3.67 μB.", "This is the lowest state found from 23 collinear starts. On one structure close to the final one, rougher runs with fewer k-points give the states these energies in meV per Mn, by the share of Mn–Mn pairs that are opposed: this order (all at 2.84 Å and all at 6.49 Å), −519; all at 2.84 Å and none at 6.49 Å, −498; half at 2.84 Å and none at 6.49 Å, −381; half at 2.84 Å and half at 6.49 Å, −306; parallel, 0. With each relaxed and with the full k-points, this state lies 504 meV per Mn below parallel spins. The list leaves out further states, from −12.8 up. In the list, the states at −381, −306 and 0 are metals.", "Band gap (r²SCAN+rVV10): 0.40 eV, indirect, from a point near k = (0.04, 0.04, 0) to a point near k = (0, 0, 0.58). At their nearest, the two edges' k-points lie 0.29 Å⁻¹ apart. The least direct gap is 0.54 eV, at a point near k = (0, 0, 0.58). Here k is in the reciprocal axes of the conventional cell."]}, "run_times": {"this_calculation": ["The learned potential PET-OMat, first guess at the structure, which DFT may not use (5 atoms): 7 s on 4 vCPUs (AMD EPYC).", "r²SCAN+rVV10 single point, 22 runs: from 4 s (5 atoms, 400 k-points, light settings) to 12 s (10 atoms, 144 k-points, spin-polarised, light settings) on 4 vCPUs (AMD EPYC), summing to 2.7 min.", "r²SCAN+rVV10 single point, 10 runs (spin-polarised): from 4 s (10 atoms, 200 k-points, light settings) to 18 s (20 atoms, 98 k-points) on 16 vCPUs, summing to 88 s.", "r²SCAN+rVV10 relaxation, 11 runs (spin-polarised): from 5 s (10 atoms, 200 k-points, 2 steps) to 40 s (10 atoms, 200 k-points, 6 steps) on 16 vCPUs, summing to 3.2 min.", "r²SCAN+rVV10 relaxation (5 atoms, 200 k-points, spin-polarised, 2 steps): 7 s on 4 vCPUs (AMD EPYC).", "r²SCAN+rVV10 single point with band energies (5 atoms, 392 k-points, bands at 128 k-points, spin-polarised): 7 s on 16 vCPUs (AMD EPYC).", "r²SCAN+rVV10 single point with band energies, 2 runs (5 atoms, 392 k-points, spin-polarised): 9 s (bands at 19 k-points) and 9 s (bands at 21 k-points) on 4 vCPUs (AMD EPYC).", "Together these used 90 vCPU-minutes."]}}